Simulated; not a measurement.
{"formula": "FrTaSiS5", "space_group": "P-1", "property": "refractive index and optical absorption", "method": {"name": "r²SCAN+rVV10 by independent particles, moved to HSE06's gap, without excitons, local fields, phonons or spin–orbit coupling", "program": "dft", "known_error": "In our tests on 54 crystals with direct gaps over 1.2 eV, it missed the refractive index measured below the gap by 3% on average, while Abbe numbers were about a quarter too high, and absorption near the edge was often only half the measured."}, "notes": ["The onsets share the error of HSE06's gap. In our tests on 150 semiconductors to which it gave 1 to 4 eV, HSE06 missed the measured gap by 0.3 eV on average, and was up to about 1 eV too narrow in ionic ones.", "The remaining notes are on the crystal's structure and ground state.", "Nearly all the compounds of Fr from which the hull is built are copies of like elements' compounds, so a missing competing phase is likelier than usual.", "The gap in r²SCAN+rVV10 is typically 20 to 30% too narrow, by our tests."], "values": {"refractive_index_at_long_wavelengths": 2.55, "electronic_permittivity": 6.55, "refractive_index_at_589_nm": 3.06, "refractive_index_at_589_nm_by_polarisation": {"at 35° from b": 2.61, "at 16° from c": 2.75, "at 13° from a": 3.8}, "birefringence_at_long_wavelengths": 0.596, "birefringence_at_589_nm": 1.194, "abbe_number": null, "onset_of_direct_absorption_at_1_per_μm_eV": 1.78, "onset_above_band_gap_eV": 0.13, "onset_of_direct_absorption_at_10_per_μm_eV": 2.06, "direct_absorption_at_589_nm_per_μm": 12, "efficiency_of_an_ideal_solar_cell_0.5_μm_thick_by_direct_absorption_percent": 26.4}, "structure": {"cell": {"a": 6.997, "b": 7.268, "c": 9.353, "alpha": 67.84, "beta": 90.06, "gamma": 72.96}, "sites": [["Fr", "2i", 0.1059, 0.1687, 0.179], ["Ta", "2i", 0.2615, 0.4678, 0.505], ["Si", "2i", 0.4786, 0.5686, 0.1254], ["S", "2i", 0.0714, 0.2442, 0.5326], ["S", "2i", 0.2005, 0.6411, 0.2113], ["S", "2i", 0.2946, 0.3445, 0.7938], ["S", "2i", 0.4211, 0.7388, 0.5095], ["S", "2i", 0.4218, 0.7416, 0.875]], "relaxed_in": "r²SCAN+rVV10", "starting_structure": "a guess, made by putting other elements into another crystal's structure, with its cell estimated from like compounds, by learned potentials and a fit to DFT's volumes"}, "ground_state": {"method": "r²SCAN+rVV10", "program": "dft", "energy_above_hull_meV_per_atom": 0, "magnetic_order": "none"}, "notes_on_the_results": {"notes": ["Every transition is moved up by 0.47 eV, which makes the least direct gap 1.65 eV, as in HSE06. That is also its band gap.", "The transition across r²SCAN+rVV10's least direct gap, at Γ, is weak: its Kane energy 2|p|²/m is 0.40 eV, as a mean over polarisations. The first transition at that point whose mean Kane energy is 1 eV or more lies 0.22 eV higher.", "Some polarisation reaches 1 per μm at 1.67 eV, and at 2.08 eV all of them do, a spread of 0.40 eV. The first polarisation lies at 26° from a and the last at 33° from c, 76° apart.", "Up to 9 eV, the mean ε₂, smoothed by 0.1 eV, has peaks of 4.1 at 2.2 eV, 6.6 at 3.1 eV and 6.3 at 7.1 eV.", "Light of 589 nm lies above the direct gap, so the index there is the real part of a complex one, which we haven't tested and which can change fast with the wavelength. The mean index doesn't rise from 656 nm to 486, where it is 3.16 and 2.78, so it has no Abbe number.", "The mean indices, the absorption, its onsets and the efficiency are from n and k averaged over the three principal polarisations, whose permittivities are the eigenvalues of the complex tensor. The electronic permittivity is the mean of those eigenvalues in the static limit, and so needn't be the mean index squared. At 589 nm the three polarisations have indices of 2.63, 2.75 and 3.80, and coefficients 4πk/λ of 2.8, 2.2 and 32 per μm. The principal polarisations aren't all linear here, so their indices differ from those of linear ones, which give the birefringence. The onsets that are given for single polarisations are for linear ones, which needn't be these. Where the polarisations differ much, a real film or powder can be far from their mean, depending on its grains' size and orientation.", "Sunlight (AM1.5G) offers 24.1 mA/cm² above the band gap of 1.65 eV, of which a film 500 nm thick on a mirror, with no reflection at its front, absorbs 21.3. With only the radiative loss of a perfect absorber with that gap, a film's efficiency would be 26.4%."]}, "run_times": {"this_property": ["HSE06 single point with band energies (16 atoms, 48 k-points, bands at 4 k-points): 53 s on 32 vCPUs (Intel Xeon).", "r²SCAN+rVV10 single point with independent-particle optics, 2 runs (16 atoms, 48 k-points): 42 s (1 k-point for the optics, 35 empty bands) and 9.1 min (86 empty bands, k·p interpolation between the k-points) on 16 vCPUs (Intel Xeon).", "Together these used 3.1 vCPU-hours."]}}